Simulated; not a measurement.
{"formula": "BaPbHgCl6", "space_group": "P-31c", "property": "electric field gradients and quadrupole couplings", "method": {"name": "r²SCAN+rVV10", "program": "dft", "known_error": "These runs use's own PAW data, which differ from the ground state's."}, "notes": ["The gradients are for atoms at rest. Vzz is the tensor's principal value of largest size. A coupling is the size of eQVzz/h, for the isotope's tabulated quadrupole moment Q (Stone, IAEA, INDC(NDS)-0833, 2021).", "Spin–orbit coupling is left out, which can move the gradients at and beside Pb and Hg. In our tests it moved some heavy elements' by next to nothing, and Bi's in Bi₂Se₃ by over half.", "We haven't compared a gradient at Pb and Hg with measurement, so the known error doesn't cover it.", "The remaining notes are on the crystal's structure and ground state.", "Without spin–orbit coupling, the gap in r²SCAN+rVV10 of a halide of Tl or Pb is typically about 10% too narrow."], "caution": "Some of these results are doubtful; see the notes after them.", "structure": {"cell": {"a": 7.151, "c": 12.949}, "sites": [["Ba", "2b", 0, 0, 0], ["Pb", "2c", "1/3", "2/3", 0.25], ["Hg", "2d", "2/3", "1/3", 0.25], ["Cl", "12i", 0.0218, 0.3693, 0.6297]], "relaxed_in": "r²SCAN+rVV10", "starting_structure": "a calculated one from the Alexandria database"}, "values": {"sites": {"Ba": {"Vzz_1e21_V_per_m2": 1.37, "asymmetry": 0.0, "isotope": "137Ba", "quadrupole_coupling_size_MHz": 7.8, "highest_NQR_line_MHz": 3.9}, "Pb": {"Vzz_1e21_V_per_m2": 4.57, "asymmetry": 0.0}, "Hg": {"Vzz_1e21_V_per_m2": -0.39, "asymmetry": 0.0, "Vzz_axis": "along c", "isotope": "201Hg", "quadrupole_coupling_size_MHz": 3.67, "highest_NQR_line_MHz": 1.84}, "Cl": {"Vzz_1e21_V_per_m2": -7.48, "asymmetry": 0.81, "isotope": "35Cl", "quadrupole_coupling_size_MHz": 14.8, "highest_NQR_line_MHz": 8.15}}}, "ground_state": {"method": "r²SCAN+rVV10", "program": "dft", "energy_above_hull_meV_per_atom": 91, "magnetic_order": "none"}, "notes_on_the_results": {"notes": ["Where the asymmetry is near 1, Vzz's sign and axis say little."]}, "run_times": {"this_property": ["r²SCAN+rVV10 single point with electric field gradients (18 atoms, 75 k-points): 56 s on 4 vCPUs (Intel Xeon)."]}}